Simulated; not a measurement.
{"formula": "La2NiAu3Ga4", "space_group": "P-4m2", "property": "Mössbauer parameters", "of": {"nucleus": "197Au"}, "method": {"name": "r²SCAN", "program": "dft", "known_error": "Those of linear gold(I) were 11 to 38% too small, and those of square-planar gold(III) up to 1.9 mm/s off, most of all where the measured one is near zero."}, "notes": ["Spin–orbit coupling is left out, which can move the gradients at and beside Au. In our tests it moved some heavy elements' by next to nothing, and Bi's in Bi₂Se₃ by over half.", "The line was fitted to shifts from −1.47 to +2.45 mm/s, so one outside that range may be further off."], "caution": "Some of these results are doubtful; see the notes after them.", "values": {"sites": {"Au1": {"isomer_shift_mm_per_s": null, "quadrupole_splitting_mm_per_s": 0.26, "Vzz_1e21_V_per_m2": 2.41, "asymmetry": 0, "Vzz_axis": "along c"}, "Au2": {"isomer_shift_mm_per_s": null, "quadrupole_splitting_mm_per_s": 0.23, "Vzz_1e21_V_per_m2": 2.13, "asymmetry": 0.2, "Vzz_axis": "along c (towards a neighbouring Ga)"}}}, "structure": {"cell": {"a": 4.382, "c": 10.453}, "sites": [["La", "2g", 0, 0.5, 0.2453], ["Ni", "1a", 0, 0, 0], ["Au", "1b", 0.5, 0.5, 0], ["Au", "2g", 0, 0.5, 0.6357], ["Ga", "1c", 0.5, 0.5, 0.5], ["Ga", "1d", 0, 0, 0.5], ["Ga", "2g", 0, 0.5, 0.8809]], "relaxed_in": "r²SCAN", "starting_structure": "a calculated one from the Alexandria database"}, "ground_state": {"method": "r²SCAN", "program": "dft", "energy_above_hull_meV_per_atom": 39, "magnetic_order": "none"}, "notes_on_the_results": {"notes": ["The parameters are for atoms at rest. Velocities are for the γ ray of 77.3 keV. The splitting has the sign of eQVzz, for the ground level's tabulated quadrupole moment Q of +547 mb (Stone, IAEA, INDC(NDS)-0833, 2021). A site's number counts its element's sites in the structure's order.", "At Au1 the isomer shift comes out as +3.94 mm/s.", "At Au1, a coarser mesh of k-points changes the quadrupole splitting by 0.02 mm/s.", "At Au2 the isomer shift comes out as +4.71 mm/s.", "At Au2, a coarser mesh of k-points changes the quadrupole splitting by 0.04 mm/s.", "By Löwdin's projections in the DFT code, Au1's d orbitals hold 9.54 electrons, and dxy + dx²−y² − (dxz + dyz)/2 − dz² is 0.00, with z along the axis of Vzz; Au2's d orbitals hold 9.51 electrons, and dxy + dx²−y² − (dxz + dyz)/2 − dz² is −0.02, with z along the axis of Vzz. These counts move charge from anions to cations, so they compare only between sites with like neighbours, and to about 0.03 electron. A positive imbalance makes Vzz more positive, but uneven p orbitals, which aren't counted, often outweigh it.", "The isomer shift is against a source in Pt, from the density at the nucleus by a straight line that is fitted to the measured shifts of 12 sites. It misses those by nearly a fifth of their range, so the shift isn't given as a value."]}, "run_times": {"this_property": ["r²SCAN single point with electric field gradients (10 atoms, 1,960 k-points): 4.4 min on 4 vCPUs (Intel Xeon).", "r²SCAN single point with electric field gradients on a coarser k-mesh as a check (10 atoms, 968 k-points): 2.0 min on 4 vCPUs (Intel Xeon).", "r²SCAN single point (10 atoms, 432 k-points): 54 s on 4 vCPUs (AMD EPYC).", "Together these used 29 vCPU-minutes."]}}